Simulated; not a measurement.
{"formula": "C2H6CdO6", "space_group": "P2_1/c", "property": "Bader charges", "method": {"name": "r²SCAN+rVV10, with Bader's analysis of the density", "program": "our DFT code", "known_error": "In our tests on over 100 crystals, our DFT code's and VASP's mean charges of an element differed by 0.01 e in the median, and by about 0.3 e at most, in perchlorates, where our DFT code's match a calculation with all the electrons."}, "notes": ["Sites are numbered by element in the order of the structure's list, and are given only where an element's atoms differ by 0.05 e or more.", "A Bader charge is not an oxidation state: in a salt it's usually smaller, and in an alloy it also counts how the atoms share the space.", "Our own script averages the atoms' charges, and gives any maximum of the density on a bond between two like atoms of a non-metal or metalloid to those atoms.", "The remaining notes are on the crystal's structure and ground state.", "The gap in r²SCAN+rVV10 is typically 20 to 30% too narrow, by our tests."], "values": {"mean_charges_e": {"Cd": 1.43, "H": 0.46, "C": 1.69, "O": -1.26}, "charges_of_unlike_sites_e": {"H1": 0.65, "H2": 0.12, "H3": 0.63, "H4": 0.63, "H5": 0.64, "H6": 0.09}, "mean_basin_volumes_Å3": {"Cd": 14.8, "H": 3.2, "C": 6.3, "O": 17.5}}, "structure": {"cell": {"a": 8.921, "b": 7.208, "c": 9.662, "beta": 97.39}, "sites": [["Cd", "2a", 0, 0, 0], ["Cd", "2d", 0.5, 0, 0.5], ["H", "4e", 0.0493, 0.1508, 0.2792], ["H", "4e", 0.1679, 0.0402, 0.6253], ["H", "4e", 0.2095, 0.1002, 0.2335], ["H", "4e", 0.2606, 0.6323, 0.4482], ["H", "4e", 0.3, 0.0783, 0.9763], ["H", "4e", 0.4157, 0.7655, 0.7539], ["C", "4e", 0.1647, 0.5977, 0.076], ["C", "4e", 0.4744, 0.1774, 0.2012], ["O", "4e", 0.0545, 0.7012, 0.0909], ["O", "4e", 0.1061, 0.1378, 0.1987], ["O", "4e", 0.2309, 0.5051, 0.4182], ["O", "4e", 0.2716, 0.6425, 0.0085], ["O", "4e", 0.4069, 0.0702, 0.275], ["O", "4e", 0.4228, 0.2242, 0.0786]], "relaxed_in": "r²SCAN+rVV10", "starting_structure": "a calculated one from the Materials Project"}, "ground_state": {"method": "r²SCAN+rVV10", "program": "our DFT code", "energy_above_hull_meV_per_atom": 91, "magnetic_order": "none"}, "run_times": {"this_property": ["Our DFT code, r²SCAN+rVV10 single point with Bader charges (60 atoms, 75 k-points): 32 s on 16 vCPUs (AMD EPYC)."]}}